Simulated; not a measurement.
{"film": "amorphous Ga–Zn oxide (Ga:Zn = 1:5)", "defect": "one added H", "method": "Plane-wave PAW DFT in VASP 6.6.1, with the potentials In_d, Ga_d_GW, Zn, O and H, at 450 eV, in a periodic amorphous cell of about 72 metal atoms, made self-consistent at the one k-point (¼, ¼, ¼). Each run begins with a rough one in PBEsol, which in a charged cell gives a BRMIX warning, as it starts from neutral atoms. Every run is a single point at a structure that r²SCAN relaxed in our DFT code, in a cell that a learned potential had quenched. A defect's structure is a minimum from a search about one site. It needn't be the lowest there, nor its charge the stable one. The cell has one defect for about 100 O, and a uniform background cancels any charge. Its O are matched to the perfect film's by the least movement, which also names any vacant site, and a distance from the defect is from the nearest of that site and its H. r²SCAN and LAK are meta-GGAs, and HSE06 is a screened hybrid. A shift is a core electron's binding energy, as XPS sees it, less its element's mean in the perfect cell. An initial-state shift has no hole, and is that of the depth of r²SCAN's 1s level, for the metals too. A shift with the hole comes from the cost in total energy of taking an electron from one atom's O 1s, In 3d, Ga 2p or Zn 2p shell and out of the cell, while the valence electrons relax, without spin, and the atoms and the other core electrons are held. That cost less the 1s level's depth is set against its mean over eight O, or two atoms of that metal, drawn at random from the perfect cell, and the difference is added to the initial-state shift. A defect's cell is aligned with the perfect one on the levels of the half of the atoms that lie furthest from the defect. The atoms described are any hydroxyl's O, the nearest metal to any H on metal and, where electrons are trapped, the nearby metal or pair of metals whose spheres gain most s electrons in r²SCAN. Beside an H, those must also match the metals that hold the electrons in our DFT code. If that leaves no O or no metal, the most changed one is added, which is that within 4 Å whose 1s level the defect moves most, up or down. In, Ga and Zn count as bonded to O within 2.65, 2.35 and 2.5 Å, and to H within 2.45, 2.2 and 2.25, and H to O within 1.3.", "film's_making": "The film is modelled by 7 cubic, periodic and stoichiometric cells of 150 atoms, with no surface and no hydrogen of their own. A learned potential cooled each from a melt, at 30 K/ps from 1,900 to 700 K, at no pressure. Most compositions were cooled more slowly, but those like this one then tend to crystallise. 1 more of this film's cells was dropped for beginning to crystallise. r²SCAN relaxed the cells to zero pressure, though a cube keeps a shear stress of about 1 GPa, and aged them: it put a vacancy (neutral, and +2) or a proton at each O, or a hydride beside each metal atom, relaxed, undid that and relaxed again, and kept any form that was over 0.04 eV lower with no O–O or metal–metal bond. A wider search can still find lower ones. A sputtered or ALD film isn't made so, and its structure may differ.", "known_errors": "An initial-state shift can have the wrong sign beside a defect: in our first 450 or so defects, r²SCAN's hole added 0.4 to 1.0 eV at a hydroxyl, and took 0.3 to 1.0 eV from a metal with trapped electrons, 0.2 ± 0.1 from a hydride's metal and 0.1 ± 0.2 from an O beside a vacancy. Beside a charged defect that was alone, with no free carriers, the shifts would be roughly 0.2 eV higher for each positive charge and lower for each negative one, which can be 100% of them, and that isn't added. The few drawn atoms leave the zero of the shifts with a hole unsure by about 0.04 eV, or 8% of a shift of 0.5 eV. In five defects' cells, a cutoff of 600 eV or four k-points moved r²SCAN's shifts by at most 0.01 eV, or 2% of their mean size. Between gases, such shifts were within about 5% of those of PySCF with all electrons, though each metal had only two or three gases. No larger cell was tried, and no second code has repeated a film.", "lab_check": "Against hydroxyls' measured O 1s shifts in eight crystalline hydroxides and oxyhydroxides, r²SCAN's were 14% (0.16 eV) off on average, mostly too small, which passes our bar of 25%. LAK's and HSE06's were 12% off. In amorphous InGaZnO₄, ZnGa₂O₄ and ZnAl₂O₄, seven separations of O 1s from a metal's line, less the same in that metal's own oxide, were 92% (0.23 eV) off in r²SCAN, which misses that bar, though the sources themselves scatter by 0.1 to 0.3 eV. The shifts of metal–metal bonds in GaSe and InSe had the right sign and were 33% too small, but are too few for a test. No shift at a vacancy or a hydride was checked.", "series": "XPS shifts: added H atoms in amorphous Ga–Zn oxide (Ga:Zn = 1:5)", "cell": {"name": "cell 5, site 81", "atoms_with_no_defect": "Ga12 Zn60 O78", "side_Å": 12.34, "film's_density_g/cm³": 5.27}, "charge": "+1", "hydrogen_is": "a hydroxyl", "atoms_within_4_Å_of_the_defect_or_described_below,_by_their_numbers_in_this_cell,_xyz_in_Å": "H 150: 0.00 0.00 0.00; O 124: 0.34 0.44 -0.84; O 100: -0.35 -1.09 1.20; Zn 36: 2.30 0.24 -0.69; Zn 28: 0.04 -0.94 -2.30; Zn 37: 1.05 -2.26 0.49; Zn 20: -0.37 2.30 -1.19; Zn 27: -1.85 -1.86 0.16; O 143: -1.87 -1.23 -1.75; Zn 51: 0.17 -0.17 2.87; O 127: 0.85 -2.57 -1.49; O 83: 2.50 1.78 0.49; O 112: 2.98 -1.48 0.04; Zn 63: -2.50 0.44 -2.33; O 89: -1.17 1.68 -2.83; O 105: -1.74 3.19 0.05; O 82: -0.49 1.70 3.27; O 113: 2.09 0.04 3.11; Zn 47: -1.37 2.86 1.99; O 147: 2.74 -0.50 -2.59; Ga 0: 3.05 1.31 2.19", "atoms": [{"line": "O 1s of atom 124", "is": "a hydroxyl's O", "neighbours_(and_how_many_O_each_metal_has)": "Zn at 1.98 Å (4 O), Zn at 2.02 Å (4 O), Zn at 2.03 Å (4 O); H at 1.008 Å", "from_the_defect_Å": 1.01, "in_the_perfect_film": "Zn at 1.88 Å (4 O), Zn at 1.90 Å (4 O), Zn at 1.90 Å (4 O)", "moved_from_there_Å": 0.71, "initial-state_shift_in_r²SCAN_eV": 0.59, "of_which_the_change_from_the_perfect_film_eV": 1.51, "shift_with_the_hole_eV": {"r²SCAN": 1.11, "LAK": 1.2, "HSE06": 1.12}}, {"line": "Zn 2p of atom 36", "is": "the most changed metal within 4 Å", "neighbours": "O at 1.95, 1.98, 1.99 and 2.09 Å; nearest metal Zn at 2.81 Å", "from_the_defect_Å": 2.42, "in_the_perfect_film": "O at 1.88, 1.96, 2.06 and 2.27 Å; nearest metal Zn at 2.64 Å", "moved_from_there_Å": 1.1, "initial-state_shift_in_r²SCAN_eV": 0.46, "of_which_the_change_from_the_perfect_film_eV": 0.5, "shift_with_the_hole_eV": {"r²SCAN": 0.44, "LAK": 0.47, "HSE06": 0.46}}], "other_atoms_within_4_Å": {"columns": "the atom (and its neighbours), its distance from the defect in Å, its initial-state shift in r²SCAN, and the change in that from the perfect film, in eV", "rows": ["O 100 (Zn3, was Zn4) 1.65 -0.15 -0.22", "Zn 28 (4 O) 2.49 -0.13 0.49", "Zn 37 (4 O) 2.54 -0.18 -0.03", "Zn 20 (4 O) 2.62 -0.18 0.23", "Zn 27 (4 O) 2.63 0.13 -0.20", "O 143 (Zn4) 2.84 -0.07 -0.02", "Zn 51 (4 O) 2.88 -0.24 -0.07", "O 127 (Zn4) 3.09 -0.36 0.08", "O 83 (GaZn2) 3.11 -0.16 0.09", "O 112 (Zn5) 3.33 0.20 0.18", "Zn 63 (4 O) 3.45 -0.25 -0.08", "O 89 (Zn3, was Zn4) 3.49 -0.64 -0.23", "O 105 (GaZn3) 3.63 0.40 0.05", "O 82 (Zn4) 3.72 -0.01 -0.05", "O 113 (GaZn2) 3.75 -0.53 0.04", "Zn 47 (4 O) 3.75 0.15 -0.02", "O 147 (GaZn3, was GaZn2) 3.80 0.24 0.63", "Ga 0 (4 O) 3.98 -0.38 0.12"]}, "initial-state_shifts_in_r²SCAN_of_the_cell's_77_O_other_than_a_hydroxyl's": {"mean_change_from_the_perfect_film_of_the_10_within_4_Å_eV": 0.05, "greatest_eV": {"here": 0.84, "at_the_same_sites_in_the_perfect_film": 0.86}, "number_over_+0.8_eV": {"here": 2, "at_the_same_sites_in_the_perfect_film": 2}}, "rough_addition_to_the_shifts_beside_the_defect_if_it_were_alone,_with_no_background_or_free_carriers,_as_a_point_charge_in_the_film's_calculated_static_permittivity_eV": 0.24, "mean_seconds_for_one_hole_on_16_vCPUs,_with_the_last_two_starting_from_r²SCAN's_orbitals": {"the start in PBEsol": 211, "r²SCAN": 236, "LAK": 259, "HSE06": 2160}, "run_times": ["r²SCAN ground state, with core levels and field gradients, in VASP, 2 runs (150 to 151 atoms): 381 to 395 s each on 16 vCPUs (AMD EPYC).", "single points with a core hole in r²SCAN, then LAK, then HSE06, in VASP, 2 runs (151 atoms): 2,164 to 3,573 s each on 16 vCPUs (AMD EPYC, Intel Xeon).", "LAK ground state, with core levels and field gradients, in VASP (151 atoms): 288 s on 16 vCPUs (AMD EPYC).", "HSE06 ground state, with core levels and field gradients, in VASP (151 atoms): 1,762 s on 16 vCPUs (AMD EPYC)."]}